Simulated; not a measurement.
{"formula": "HgZnTe2", "space_group": "Pmn2_1", "property": "lattice thermal conductivity", "of": {"temperature_K": 300}, "method": {"name": "the phonons' Boltzmann equation with three-phonon, four-phonon and isotope scattering, and wave-like tunnelling between branches, on forces from r²SCAN+rVV10", "program": "The DFT code, phono3py 4.13 and FourPhonon 1.3, with our own scripts for the force constants", "known_error": "In our test of r²SCAN near 300 K on 7 crystals with such strongly damped phonons, it was typically a factor of 1.4 from the measured value, and mostly too low."}, "notes": ["Hg and Zn are ordered here on sites with like surroundings, over which a real sample may mix them at random. The conductivity is the ordered model's. Scattering by disorder is left out, so the disordered alloy's may be several times lower, above all where it mixes unlike masses.", "The conductivity is a mean over directions, for the perfect lattice as it is at 0 K, whether or not that survives to this temperature.", "The force constants were fitted to the forces in 178 randomly displaced supercells, with Born charges found by perturbation theory with r²SCAN.", "The strongest bonds set the cubic forces' share, which says little of a loosely held atom.", "The carriers' medians are weighted by the heat that each mode carries, and that of the free path needn't be the product of the other two. These medians follow whichever modes still carry the heat, so more scattering can raise them.", "Branches are counted from the lowest at each wavevector.", "The phonons' mesh has 1,377 wavevectors, and a listed mode's share of the heat is that of all its equivalent wavevectors together. The modes nearest Γ also stand for the longer waves that the mesh misses, so their shares, and those of the lowest frequencies, depend on the mesh. The four-phonon rates are sampled at random, so the lifetime and share of a mode that is scattered mostly that way can be far off.", "Tunnelling between branches is in the conductivity, and is left out of the shares of the heat and of the medians.", "An element's sites are numbered in the order in which the structure lists them.", "Wavevectors q are in the reciprocal axes of the conventional cell.", "The values leave out spin–orbit coupling.", "The remaining notes are on the crystal's structure and ground state.", "The ground state's two gaps alone don't show whether spin–orbit coupling has inverted the bands.", "With spin–orbit coupling a gap in r²SCAN+rVV10 is usually too narrow, unless the bands are inverted, so it needn't be nearer the real one than the gap without."], "caution": "Some of these results are doubtful; see the notes after them.", "structure": {"cell": {"a": 4.429, "b": 7.731, "c": 7.295}, "sites": [["Hg", "2a", 0, 0.0959, 0], ["Zn", "2a", 0, 0.421, 0.4995], ["Te", "2a", 0, 0.0993, 0.6144], ["Te", "2a", 0, 0.4362, 0.1357]], "relaxed_in": "r²SCAN+rVV10", "starting_structure": "a calculated one from the Alexandria database"}, "values": {"conductivity_W_per_m_K": 1.0, "conductivity_by_axis_W_per_m_K": {"a": 1.3, "b": 0.8, "c": 0.96}, "isotopically_pure_conductivity_W_per_m_K": 1.0, "conductivity_in_100_nm_grains_W_per_m_K": 0.84, "conductivity_by_axis_within_one_100_nm_grain_W_per_m_K": {"a": 1.1, "b": 0.62, "c": 0.79}, "frequency_below_which_heat_is_carried_in_100_nm_grains_cm-1": {"50%": 51, "90%": 83}, "percent_of_heat_by_the_lowest_three_branches_in_100_nm_grains": 20, "lattice_thermal_diffusivity_mm2_per_s": 0.79, "isochoric_heat_capacity_MJ_per_m3_K": 1.29, "heat_carriers": {"median_free_path_nm": 10, "median_speed_km_per_s": 1.4, "median_lifetime_ps": 6.6, "percent_of_heat_capacity_that_carries_half_the_heat": 2.8}, "frequency_below_which_heat_is_carried_cm-1": {"50%": 44, "90%": 80}, "percent_of_heat_by_frequency_cm-1": {"0 to 10": 8, "10 to 20": 14, "20 to 30": 14, "30 to 40": 10, "40 to 50": 8, "50 to 60": 15, "60 to 70": 11, "70 to 80": 9, "80 to 90": 5, "over 90": 5}, "percent_of_heat_by_branch": {"1": 8, "2": 9, "3": 6, "4": 13, "5": 7, "6": 6, "7 to 24": 51}, "modes_that_carry_the_most_heat": [{"branch": 4, "at": "q = (0, 1/9, 0)", "equivalent_wavevectors": 2, "frequency_cm-1": 15, "speed_km_per_s": 3.1, "lifetime_ps": 66, "percent_of_heat": 3.0}, {"branch": 4, "at": "q = (0, 0, 1/9)", "equivalent_wavevectors": 2, "frequency_cm-1": 18, "speed_km_per_s": 3.2, "lifetime_ps": 46, "percent_of_heat": 2.5}, {"branch": 2, "at": "q = (1/17, 0, 0)", "equivalent_wavevectors": 2, "frequency_cm-1": 7, "speed_km_per_s": 1.5, "lifetime_ps": 200, "percent_of_heat": 1.9}, {"branch": 4, "at": "q = (0, 1/9, 1/9)", "equivalent_wavevectors": 4, "frequency_cm-1": 21, "speed_km_per_s": 2.7, "lifetime_ps": 28, "percent_of_heat": 1.7}, {"branch": 2, "at": "q = (1/17, 1/9, 0)", "equivalent_wavevectors": 4, "frequency_cm-1": 10, "speed_km_per_s": 1.4, "lifetime_ps": 110, "percent_of_heat": 1.7}, {"branch": 4, "at": "q = (1/17, 0, 1/9)", "equivalent_wavevectors": 4, "frequency_cm-1": 20, "speed_km_per_s": 2.5, "lifetime_ps": 31, "percent_of_heat": 1.7}, {"branch": 4, "at": "q = (1/17, 1/9, 0)", "equivalent_wavevectors": 4, "frequency_cm-1": 20, "speed_km_per_s": 2.7, "lifetime_ps": 23, "percent_of_heat": 1.3}, {"branch": 1, "at": "q = (0, 0, 1/9)", "equivalent_wavevectors": 2, "frequency_cm-1": 7, "speed_km_per_s": 1.2, "lifetime_ps": 140, "percent_of_heat": 1.1}], "heat_capacity_weighted_anharmonic_linewidth_percent_of_frequency": 4.3, "cubic_forces_at_classical_thermal_displacements_percent_of_harmonic": 25, "four_phonon_percent_of_heat_carrying_phonons_scattering": 34, "tunnelling_percent_of_conductivity": 8}, "ground_state": {"method": "r²SCAN+rVV10", "program": "dft", "energy_above_hull_meV_per_atom": 18, "magnetic_order": "none"}, "notes_on_the_results": {"notes": ["The conductivity would be 70% higher without four-phonon scattering, and 1% lower in the relaxation-time approximation. The rise without four-phonon scattering is more than those collisions' share suggests, partly since it rests on modes with little other scattering, which are sampled coarsely.", "Our own correction for the longest sound waves, which phono3py's mesh samples poorly, gives 7% of the conductivity.", "The grains' walls are taken to scatter every phonon. The conductivity in grains includes 0.08 W/(m K) of tunnelling, which was calculated again with the walls' scattering added to the modes' widths. The values by axis within one grain include tunnelling.", "Tunnelling isn't calculated again for the mean values without four-phonon scattering and with one isotope of each element, but is held at 0.08 W/(m K).", "By the fitted force constants, the lowest optical mode at Γ is 11 cm⁻¹, moving the atoms mostly along a, with 74% of its kinetic energy on Hg and 26% on Te (25% on Te1); and the lowest mode of the waves that double the cell, at q = (0, 1/2, 0), is 15 cm⁻¹, moving the atoms mostly along a, with 76% of its kinetic energy on Hg and 24% on Te (24% on Te1). Under 40 cm⁻¹ the fit can be off by tens of cm⁻¹, and can hide a weak instability. A mode can be low because its atoms are heavy, so these shares needn't show which atom is held most loosely.", "At 300 K its phonons are strongly damped. Heat then also shifts their frequencies, which is left out, and can change the value by a third or more.", "A separate calculation of its harmonic spectrum, by frozen waves, found no imaginary mode at its own wavevectors.", "The remaining notes are on the crystal's structure and ground state.", "Another structure of this formula, one built by analogy in space group I-42d, lies 16 meV per atom below the crystal.", "In r²SCAN+rVV10, a gap as narrow as this crystal's is often half the real one, or less."]}, "run_times": {"this_property": ["Drawing of randomly displaced supercells: 1 s on 4 vCPUs (AMD EPYC).", "r²SCAN+rVV10 single point, 182 runs: from 13 s (32 atoms, 18 k-points) to 97 s (40 atoms, 36 k-points) on 16 vCPUs, summing to 94 min.", "r²SCAN DFPT permittivity and Born charges with their ground state (8 atoms, 160 k-points, further k-points of its own for the field's response): 64 s on 16 vCPUs (Intel Xeon).", "phono3py and FourPhonon, phonon Boltzmann transport with three-phonon scattering and randomly sampled four-phonon processes, after a fit of force constants to given forces (8 atoms, 1,377 three-phonon q-points): 4.5 min on 16 vCPUs (AMD EPYC).", "Together these used 27 vCPU-hours."]}}